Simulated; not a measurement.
{"formula": "CaAu11Ge", "space_group": "C2/m", "property": "plasma frequency and Fermi velocity", "method": {"name": "r²SCAN", "program": "The DFT code and BoltzTraP2 26.3.1", "known_error": "In our tests on 28 metals, its plasma frequencies missed the measured ones by 13% in the median and were mostly too high, most of all in the magnets Fe and FeSn, at 1.7 and 2.6 times the measured."}, "notes": ["BoltzTraP2 interpolated the bands from 1821 irreducible k-points. The sums over the Fermi surface are at 300 K, without spin–orbit coupling. The plasma frequency is Drude's, unscreened. All electrons are taken to have one mean free path λ, which isn't calculated. Correlations that make electrons heavier are left out."], "structure": {"cell": {"a": 5.479, "b": 13.406, "c": 7.008, "beta": 106}, "sites": [["Ca", "2a", 0, 0, 0], ["Au", "2c", 0, 0, 0.5], ["Au", "4e", 0.25, 0.25, 0], ["Au", "8j", 0.0698, 0.3948, 0.217], ["Au", "8j", 0.1291, 0.1795, 0.348], ["Ge", "2d", 0, 0.5, 0.5]], "relaxed_in": "r²SCAN", "starting_structure": "a calculated one from the Alexandria database"}, "values": {"plasma_frequency_eV": 4.83, "rms_fermi_velocity_1e5_m_per_s": 7.6, "resistivity_times_mean_free_path_1e-16_ohm_m2": 17.0, "lowest_plasma_frequency_eV": 4.58, "highest_plasma_frequency_eV": 5.2, "resistivity_times_mean_free_path_along_best_axis_1e-16_ohm_m2": 15.4, "resistivity_times_mean_free_path_along_worst_axis_1e-16_ohm_m2": 18.5}, "ground_state": {"method": "r²SCAN", "program": "dft", "energy_above_hull_meV_per_atom": 53, "magnetic_order": "none"}, "notes_on_the_results": {"notes": ["The plasma frequency is 5.20 eV at 8° from [10−1], 4.69 along b and 4.58 at 22° from [101], with a root mean square of 4.83. On their own k-mesh, these sums have 0.29 states per eV and atom at the Fermi level.", "The resistivity times λ is 15.4 × 10⁻¹⁶ Ω m² along [10−1], 17.4 along b and 18.5 at 16° from [101], with a harmonic mean of 17.0."]}, "run_times": {"this_property": ["r²SCAN single point with band energies, 9 runs (13 atoms, 192 k-points): from 15 s (bands at 98 k-points) to 83 s (bands at 320 k-points) on 16 vCPUs, summing to 7.6 min.", "BoltzTraP2, band interpolation and Boltzmann transport, 4 runs (13 atoms): from 5 s (5 bands, 98 irreducible k-points) to 18 s (6 bands, 1,821 irreducible k-points) on 4 vCPUs (Intel Xeon), summing to 38 s.", "Together these used 2.1 vCPU-hours."]}}